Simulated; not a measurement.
{"formula": "Ba7Pd4Au", "space_group": "Cm", "property": "plasma frequency and Fermi velocity", "method": {"name": "r²SCAN", "program": "The DFT code and BoltzTraP2 26.3.1", "known_error": "In our tests on 28 metals, its plasma frequencies missed the measured ones by 13% in the median and were mostly too high, most of all in the magnets Fe and FeSn, at 1.7 and 2.6 times the measured."}, "notes": ["BoltzTraP2 interpolated the bands from 946 irreducible k-points. The sums over the Fermi surface are at 300 K, without spin–orbit coupling. The plasma frequency is Drude's, unscreened. All electrons are taken to have one mean free path λ, which isn't calculated. Correlations that make electrons heavier are left out."], "structure": {"cell": {"a": 15.221, "b": 4.478, "c": 13.697, "beta": 104.9}, "sites": [["Ba", "2a", 0, 0, 0], ["Ba", "2a", 0.0807, 0, 0.5755], ["Ba", "2a", 0.2914, 0, 0.43], ["Ba", "2a", 0.3876, 0, 0.7339], ["Ba", "2a", 0.5394, 0, 0.2792], ["Ba", "2a", 0.6973, 0, 0.8373], ["Ba", "2a", 0.7754, 0, 0.1397], ["Pd", "2a", 0.0427, 0, 0.7882], ["Pd", "2a", 0.1552, 0, 0.2106], ["Pd", "2a", 0.3462, 0, 0.9747], ["Pd", "2a", 0.7361, 0, 0.6014], ["Au", "2a", 0.9197, 0, 0.3619]], "relaxed_in": "r²SCAN", "starting_structure": "a calculated one from the Alexandria database"}, "values": {"plasma_frequency_eV": 2.05, "rms_fermi_velocity_1e5_m_per_s": 3.3, "resistivity_times_mean_free_path_1e-16_ohm_m2": 42.0, "lowest_plasma_frequency_eV": 1.77, "highest_plasma_frequency_eV": 2.4, "resistivity_times_mean_free_path_along_best_axis_1e-16_ohm_m2": 31.9, "resistivity_times_mean_free_path_along_worst_axis_1e-16_ohm_m2": 52.1}, "ground_state": {"method": "r²SCAN", "program": "dft", "energy_above_hull_meV_per_atom": 40, "magnetic_order": "none"}, "notes_on_the_results": {"notes": ["The plasma frequency is 2.40 eV at 6° from a, 1.94 along b and 1.77 at 6° from the normal to the ab plane, with a root mean square of 2.05. On their own k-mesh, these sums have 0.56 states per eV and atom at the Fermi level.", "The resistivity times λ is 31.9 × 10⁻¹⁶ Ω m² at 5° from a, 47.9 along b and 52.1 at 5° from the normal to the ab plane, with a harmonic mean of 42.0."]}, "run_times": {"this_property": ["r²SCAN single point with band energies, 7 runs (12 atoms, 120 k-points): from 27 s (bands at 56 k-points) to 1.8 min (bands at 946 k-points) on 16 vCPUs (AMD EPYC), summing to 8.2 min.", "BoltzTraP2, band interpolation and Boltzmann transport, 4 runs (12 atoms, 6 bands): from 2 s (56 irreducible k-points) to 4 s (946 irreducible k-points) on 4 vCPUs (AMD EPYC), summing to 11 s.", "Together these used 2.2 vCPU-hours."]}}